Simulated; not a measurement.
{"material": "amorphous Hf₀.₈Ge₀.₂O₂ on Si", "family": "amorphous insulators on silicon, germanium and other cubic channels", "design": {"channel": "Si", "host": "Hf", "guest": "Ge", "share": 0.2, "nitrogen": 0}, "what": "one cell of amorphous Hf₀.₈Ge₀.₂O₂", "formula": "Hf28Ge7O70", "method": "Quenched from the melt with the learned potential PET-MAD, which also gave the vibrations, and relaxed with its cell in r²SCAN (our DFT code). The gap with vibrations is from one snapshot, so its difference from the gap at rest is noisy. A gap is at Γ. It passes over one filled level for every 20 anions, and up to as many empty ones that are spread over fewer than ten atoms. The optical permittivity is from r²SCAN in VASP.", "check_against_measurements": {"summary": "This method failed its check, against internal photoemission from one group on 12 channels and photoemission from seven groups on silicon. Between channels, a change in the insulator's conduction edge over the channel's valence edge was 0.68 eV off (root mean square), where 0.5 was allowed and predicting no change gives 0.70. A change of insulator was 0.69 eV off for electrons, against 0.64, and 0.87 for holes, against 0.92. Without silica, both were about twice as far off as predicting no change. Against internal photoemission, the conduction edges of insulators other than silica lay 0.5 eV too low on silicon, on average, and 0.5 eV too high on germanium. Barriers for holes were 0.7 eV too high on average, and Al₂O₃'s and HfO₂'s on silicon 0.9 to 2.3 eV too high. Nine of the alloy channels weren't compared, SiGe among them. The channel's gap, which the barrier for electrons subtracts, is unchecked, as are the density, the permittivity and the bonds.", "properties": {}}, "caveats": ["By our own rule, a cell is partly crystallised if its cations' strongest Bragg peak is over half a perfect crystal's. Glassy ones have 0.15 to 0.4 of it, and some lie between.", "The hybrid's gaps of these glasses can miss those of real films by about 2 eV either way. Silica's is 9.9 eV against a measured 8.9 (Afanas'ev and Stesmans, 2000)."], "quench_ps": 14.4, "partly_crystallised": false, "density_g_cm3": 8.478, "optical_permittivity_zz": 4.028, "gap_ev": {"r2scan": 4.505, "hse06": 5.609, "dielectric_dependent_pbe0": 6.345, "dielectric_dependent_pbe0_with_vibrations": 6.028}, "cations": {"Ge": {"anions_around": 4.429, "median_bond_angstrom": 1.784}, "Hf": {"anions_around": 6.786, "median_bond_angstrom": 2.117}}, "largest_force_left_ev_angstrom": 0.05, "structure_from_learned_potential": {"lattice_angstrom": [[10.914, 0.0, 0.0], [0.0, 10.914, 0.0], [0.0, 0.0, 10.914]], "sites_fractional": [["Ge", 0.6613, 0.0828, 0.0265], ["O", 0.0019, 0.4567, 0.4454], ["O", 0.3838, 0.4825, 0.5132], ["Hf", 0.2179, 0.1219, 0.4221], ["O", 0.8736, 0.6559, 0.3648], ["O", 0.0407, 0.7635, 0.4878], ["O", 0.3102, 0.9585, 0.1617], ["O", 0.844, 0.7817, 0.0133], ["O", 0.7116, 0.4221, 0.9681], ["O", 0.3359, 0.7263, 0.7617], ["O", 0.7399, 0.9689, 0.112], ["O", 0.921, 0.5602, 0.8883], ["O", 0.0669, 0.6722, 0.2137], ["O", 0.2758, 0.4674, 0.8649], ["Hf", 0.2014, 0.7994, 0.1453], ["Ge", 0.7218, 0.2462, 0.3938], ["Hf", 0.5467, 0.7198, 0.1069], ["O", 0.3836, 0.6641, 0.1713], ["Ge", 0.8509, 0.1135, 0.6056], ["Hf", 0.589, 0.365, 0.1155], ["O", 0.9458, 0.4161, 0.6813], ["Hf", 0.0834, 0.6033, 0.3872], ["Hf", 0.3415, 0.2807, 0.8483], ["O", 0.9765, 0.1665, 0.6877], ["O", 0.9447, 0.1138, 0.1089], ["O", 0.1259, 0.9662, 0.3741], ["O", 0.1235, 0.615, 0.7574], ["Hf", 0.0559, 0.3123, 0.5437], ["O", 0.8915, 0.9644, 0.5657], ["O", 0.2931, 0.1793, 0.0166], ["O", 0.4844, 0.3478, 0.9561], ["O", 0.6701, 0.6422, 0.865], ["Hf", 0.3739, 0.0159, 0.9759], ["Hf", 0.5568, 0.4391, 0.5522], ["O", 0.2337, 0.5141, 0.3041], ["Hf", 0.3034, 0.5498, 0.6725], ["O", 0.742, 0.4871, 0.4877], ["O", 0.4176, 0.4029, 0.1798], ["O", 0.712, 0.3628, 0.2778], ["Hf", 0.3728, 0.6185, 0.3778], ["Ge", 0.8227, 0.4997, 0.6249], ["O", 0.5473, 0.0322, 0.3717], ["Ge", 0.4352, 0.0242, 0.2462], ["Hf", 0.1691, 0.7776, 0.8294], ["Hf", 0.9799, 0.0583, 0.2849], ["Hf", 0.9019, 0.7428, 0.1855], ["O", 0.8603, 0.5471, 0.1477], ["Hf", 0.7221, 0.5542, 0.3057], ["O", 0.151, 0.2683, 0.8461], ["O", 0.7076, 0.847, 0.7802], ["Hf", 0.262, 0.3289, 0.2477], ["Hf", 0.8626, 0.7991, 0.4995], ["Hf", 0.2149, 0.8393, 0.496], ["Hf", 0.3135, 0.5288, 0.0441], ["O", 0.8428, 0.6626, 0.6447], ["O", 0.031, 0.8874, 0.1313], ["O", 0.1927, 0.168, 0.5981], ["O", 0.8283, 0.2532, 0.5202], ["O", 0.1881, 0.3902, 0.0859], ["O", 0.7069, 0.74, 0.2228], ["O", 0.6946, 0.4353, 0.7022], ["O", 0.7768, 0.0486, 0.8967], ["O", 0.0184, 0.1648, 0.4262], ["O", 0.5557, 0.5685, 0.3902], ["O", 0.4141, 0.7683, 0.497], ["O", 0.9721, 0.3543, 0.9762], ["O", 0.1767, 0.4098, 0.6569], ["O", 0.5062, 0.5887, 0.6964], ["Hf", 0.6888, 0.9289, 0.2903], ["O", 0.2038, 0.3097, 0.4197], ["O", 0.516, 0.921, 0.7046], ["O", 0.6774, 0.8487, 0.466], ["O", 0.5187, 0.8657, 0.2294], ["O", 0.0612, 0.0664, 0.9174], ["O", 0.2396, 0.8911, 0.9585], ["O", 0.6143, 0.5455, 0.1487], ["O", 0.5554, 0.0717, 0.8937], ["O", 0.1332, 0.1825, 0.2188], ["O", 0.1696, 0.9039, 0.6813], ["O", 0.1979, 0.6688, 0.0057], ["O", 0.4558, 0.3654, 0.7198], ["O", 0.9859, 0.8423, 0.8436], ["O", 0.3353, 0.9897, 0.4914], ["Hf", 0.5749, 0.4742, 0.8421], ["Hf", 0.0758, 0.4455, 0.817], ["O", 0.2478, 0.7639, 0.3269], ["O", 0.7796, 0.1064, 0.3308], ["O", 0.3597, 0.1624, 0.3011], ["O", 0.4678, 0.5992, 0.9527], ["Hf", 0.8383, 0.7229, 0.8374], ["O", 0.5842, 0.2797, 0.4693], ["Hf", 0.1423, 0.078, 0.7459], ["Hf", 0.0959, 0.2153, 0.0345], ["Hf", 0.5196, 0.749, 0.8059], ["Ge", 0.8608, 0.4671, 0.0088], ["O", 0.3226, 0.0954, 0.8048], ["O", 0.5076, 0.0777, 0.1094], ["O", 0.6966, 0.2214, 0.0865], ["O", 0.6966, 0.0931, 0.6565], ["Ge", 0.6557, 0.0006, 0.781], ["O", 0.5004, 0.8404, 0.9677], ["O", 0.878, 0.8895, 0.3172], ["Hf", 0.5059, 0.9176, 0.5215], ["Hf", 0.9226, 0.9661, 0.9895], ["O", 0.225, 0.6404, 0.5211]]}, "structure_after_r2scan": {"lattice_angstrom": [[10.91, 0.025, 0.002], [0.025, 10.917, -0.027], [0.002, -0.027, 10.896]], "sites_fractional": [["Ge", 0.6594, 0.0808, 0.0269], ["O", 0.001, 0.4597, 0.4504], ["O", 0.3839, 0.4828, 0.5141], ["Hf", 0.2182, 0.1214, 0.4201], ["O", 0.8744, 0.6567, 0.3643], ["O", 0.0405, 0.7658, 0.4869], ["O", 0.3099, 0.9569, 0.1628], ["O", 0.8439, 0.7826, 0.0126], ["O", 0.7112, 0.4207, 0.9687], ["O", 0.3355, 0.728, 0.7594], ["O", 0.7381, 0.9679, 0.1134], ["O", 0.9196, 0.5594, 0.8889], ["O", 0.0666, 0.6734, 0.2133], ["O", 0.2769, 0.4674, 0.863], ["Hf", 0.201, 0.7984, 0.1457], ["Ge", 0.7225, 0.2477, 0.3934], ["Hf", 0.547, 0.7198, 0.1066], ["O", 0.3843, 0.6632, 0.1705], ["Ge", 0.8507, 0.1154, 0.6058], ["Hf", 0.5883, 0.3655, 0.1179], ["O", 0.9465, 0.4145, 0.6832], ["Hf", 0.082, 0.6041, 0.3872], ["Hf", 0.3432, 0.2806, 0.8477], ["O", 0.9775, 0.1675, 0.6865], ["O", 0.9448, 0.1141, 0.108], ["O", 0.1256, 0.9661, 0.373], ["O", 0.123, 0.615, 0.7596], ["Hf", 0.0574, 0.3122, 0.5438], ["O", 0.8887, 0.9651, 0.5663], ["O", 0.2933, 0.1788, 0.0172], ["O", 0.4795, 0.3532, 0.9601], ["O", 0.6704, 0.6424, 0.8656], ["Hf", 0.3725, 0.0144, 0.9763], ["Hf", 0.558, 0.441, 0.5521], ["O", 0.2317, 0.5135, 0.3049], ["Hf", 0.3018, 0.5509, 0.6721], ["O", 0.7423, 0.4895, 0.4871], ["O", 0.4185, 0.4039, 0.1854], ["O", 0.7154, 0.3638, 0.2773], ["Hf", 0.3725, 0.6164, 0.3771], ["Ge", 0.8252, 0.4988, 0.6237], ["O", 0.5481, 0.0329, 0.3722], ["Ge", 0.4352, 0.0223, 0.2473], ["Hf", 0.1693, 0.7781, 0.8288], ["Hf", 0.9796, 0.0587, 0.2843], ["Hf", 0.9017, 0.7441, 0.1846], ["O", 0.8605, 0.5472, 0.1478], ["Hf", 0.723, 0.5557, 0.3061], ["O", 0.152, 0.2685, 0.8459], ["O", 0.7073, 0.8462, 0.779], ["Hf", 0.2622, 0.3285, 0.2471], ["Hf", 0.8622, 0.799, 0.5004], ["Hf", 0.2142, 0.8394, 0.4953], ["Hf", 0.3159, 0.5279, 0.0421], ["O", 0.8456, 0.6619, 0.6449], ["O", 0.0301, 0.8882, 0.1313], ["O", 0.1938, 0.1675, 0.5966], ["O", 0.8274, 0.2548, 0.5208], ["O", 0.1909, 0.3901, 0.0844], ["O", 0.707, 0.74, 0.2227], ["O", 0.6963, 0.4377, 0.7017], ["O", 0.7756, 0.0468, 0.8973], ["O", 0.0184, 0.1656, 0.4251], ["O", 0.5557, 0.5683, 0.3904], ["O", 0.4148, 0.7659, 0.4969], ["O", 0.9727, 0.3544, 0.9778], ["O", 0.178, 0.4091, 0.6575], ["O", 0.5046, 0.5867, 0.6978], ["Hf", 0.6893, 0.9293, 0.2917], ["O", 0.2024, 0.3095, 0.4185], ["O", 0.5161, 0.9211, 0.7027], ["O", 0.6774, 0.8472, 0.4664], ["O", 0.5184, 0.8647, 0.2317], ["O", 0.0622, 0.0661, 0.9161], ["O", 0.2388, 0.8897, 0.9597], ["O", 0.6136, 0.5458, 0.1487], ["O", 0.554, 0.0706, 0.8932], ["O", 0.1331, 0.1829, 0.2181], ["O", 0.1692, 0.904, 0.6809], ["O", 0.1992, 0.6675, 0.006], ["O", 0.4602, 0.3618, 0.7217], ["O", 0.986, 0.8416, 0.8432], ["O", 0.3355, 0.988, 0.4878], ["Hf", 0.5756, 0.4735, 0.8428], ["Hf", 0.0761, 0.4455, 0.8181], ["O", 0.2477, 0.7619, 0.3269], ["O", 0.7793, 0.1069, 0.3317], ["O", 0.3601, 0.1622, 0.3008], ["O", 0.468, 0.6008, 0.9506], ["Hf", 0.838, 0.7227, 0.8374], ["O", 0.5836, 0.2818, 0.4664], ["Hf", 0.1434, 0.0789, 0.7448], ["Hf", 0.0959, 0.215, 0.0334], ["Hf", 0.52, 0.7489, 0.8049], ["Ge", 0.8599, 0.4664, 0.0089], ["O", 0.3225, 0.0946, 0.8052], ["O", 0.5059, 0.076, 0.1098], ["O", 0.6929, 0.2204, 0.0864], ["O", 0.6972, 0.096, 0.6584], ["Ge", 0.6553, 0.0005, 0.78], ["O", 0.4991, 0.8401, 0.9675], ["O", 0.8779, 0.8899, 0.3178], ["Hf", 0.5051, 0.9154, 0.5194], ["Hf", 0.9239, 0.9668, 0.9885], ["O", 0.2237, 0.6414, 0.5212]]}, "run_times": ["r²SCAN and HSE06 on the channel's crystal in our DFT code (8 atoms): 26 s on 16 vCPUs (Intel Xeon).", "melt, quench and vibrations of the glass with PET-MAD, 6 runs (105 atoms): 1,122 to 1,193 s each on 4 vCPUs (Intel Xeon).", "r²SCAN relaxation of the glass in our DFT code, 6 runs (105 atoms): 299 to 1,637 s each on 16 vCPUs (Intel Xeon).", "levels of the glass in our DFT code, once with HSE06 and twice with dielectric-dependent PBE0, 6 runs (105 atoms): 559 to 3,301 s each on 16 vCPUs (Intel Xeon).", "melt and quench of the insulator on the channel with PET-MAD, 10 runs (224 atoms): 444 to 1,572 s each on 16 vCPUs (AMD EPYC, Intel Xeon).", "r²SCAN relaxation of the stack in our DFT code, 10 runs (224 atoms): 157 to 998 s each on 16 vCPUs (AMD EPYC, Intel Xeon)."]}